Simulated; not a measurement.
{"formula": "Na4Sc3AlO8", "space_group": "R-3m", "property": "refractive index and optical absorption", "method": {"name": "r²SCAN by independent particles, moved to HSE06's gap, without excitons, local fields, phonons or spin–orbit coupling", "program": "dft", "known_error": "In our tests on 54 crystals with direct gaps over 1.2 eV, it missed the refractive index measured below the gap by 3% on average, while Abbe numbers were about a quarter too high, and absorption near the edge was often only half the measured."}, "notes": ["The remaining notes are on the crystal's structure and ground state.", "The gap in r²SCAN is typically 20 to 30% too narrow, by our tests."], "structure": {"cell": {"a": 6.18, "c": 16.121}, "sites": [["Na", "3a", 0, 0, 0], ["Na", "9e", 0.5, 0, 0], ["Sc", "9d", 0.5, 0, 0.5], ["Al", "3b", 0, 0, 0.5], ["O", "6c", 0, 0, 0.2351], ["O", "18h", 0.1577, 0.8423, 0.5664]], "relaxed_in": "r²SCAN", "starting_structure": "a calculated one from the Alexandria database"}, "values": {"refractive_index_at_long_wavelengths": 1.81, "electronic_permittivity": 3.27, "refractive_index_at_589_nm": 1.83, "refractive_index_at_589_nm_by_polarisation": {"across c": 1.87, "along c": 1.77}, "birefringence_at_long_wavelengths": 0.094, "birefringence_at_589_nm": 0.101, "abbe_number": 43, "onset_of_direct_absorption_at_1_per_μm_eV": 5.92, "onset_above_band_gap_eV": 0.32, "onset_of_direct_absorption_at_10_per_μm_eV": 6.43, "direct_absorption_at_589_nm_per_μm": 0, "efficiency_of_an_ideal_solar_cell_0.5_μm_thick_by_direct_absorption_percent": 0.0}, "ground_state": {"method": "r²SCAN", "program": "dft", "energy_above_hull_meV_per_atom": 50, "magnetic_order": "none"}, "notes_on_the_results": {"notes": ["Every transition is moved up by 1.14 eV, which makes the least direct gap 5.60 eV, as in HSE06. That is also its band gap. The calculated cell is nearly 4 copies of a smaller one, whose bands it folds together, so the least direct gap here may be an indirect gap of that smaller cell.", "The transition across r²SCAN's least direct gap, at Γ in this cell's folded zone, is weak: its Kane energy 2|p|²/m is 0.56 eV, as a mean over polarisations (0.84 across c and 0.00 along c). That is summed over the 2 transitions within about 0.03 eV of the lowest. The first transition at that point whose mean Kane energy is 1 eV or more lies 0.95 eV higher.", "Direct absorption that is under 1 per μm, but can still matter in a thick piece, begins at the least direct gap of 5.60 eV.", "The polarisations' onsets lie close together: their spread, from where one reaches 1 per μm to where all do, is 0.05 eV.", "Up to 13 eV, the mean ε₂, smoothed by 0.1 eV, has peaks of 3.7 at 7.1 eV and 6.9 at 10.1 eV.", "The onsets share the error of HSE06's gap. In our tests on crystals other than halides to which it gave 4 to 6 eV, HSE06 missed 14 measured band gaps by 0.4 eV on average, nearly always too narrow, and 28 edges of absorption by as much, either way."]}, "run_times": {"this_property": ["HSE06 single point with band energies (16 atoms, 3×3×3 k-mesh, bands at 4 k-points): 8 s on 16 vCPUs (AMD EPYC).", "r²SCAN single point with independent-particle optics (16 atoms, 98 k-points, 117 bands, k·p interpolation between the k-points): 70 s on 4 vCPUs (Intel Xeon).", "r²SCAN single point with independent-particle optics (16 atoms, 98 k-points, 1 k-point for the optics, 41 empty bands): 18 s on 4 vCPUs (Intel Xeon).", "Together these used 8.0 vCPU-minutes."]}}